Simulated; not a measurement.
{"formula": "LaAgSb2", "space_group": "P4/nmm", "property": "Seebeck coefficient against doping and temperature", "of": {"carriers": "electrons"}, "method": {"name": "Boltzmann equation at a constant relaxation time, on r²SCAN's bands with spin–orbit coupling and without rVV10", "program": "The DFT code and BoltzTraP2 26.3.1", "known_error": "In our tests on six undoped semimetals at 300 K, it had the wrong sign in four, and missed the measured coefficients by 9 to 177 μV/K. In later tests with the DFT code on ScAs and WSi₂, whose bands overlap by over 1 eV, it had the right signs, and missed their small coefficients by up to 7 μV/K. Our only test on a doped crystal whose bands overlap by over 0.1 eV in r²SCAN was Cu₃SbSe₄, which is really a semiconductor, and there it missed measured coefficients by up to 340 μV/K. Our checks add no k-points between the lines that a note describes, so a value can occasionally be off by several times what they show, above all where many bands cross near an edge, as in a supercell."}, "notes": ["Each mass is that of one parabolic band with as many electrons and the same conductivity or Seebeck coefficient. Those are of the electrons alone, and count the undoped crystal's own among them. The Seebeck mass is null where no such band was found.", "While one sign of carrier conducts, the coefficient depends on how the relaxation time changes with energy, and not on its length. The second set of values has scattering in proportion to the density of states, which in doped crystals missed measurements by more, nearly always falling short, and sometimes had the wrong sign. Among undoped semimetals it had the measured sign in CoSi, NbP, NbAs, TaAs and ScAs, but on r²SCAN's bands not in Fe₂VAl.", "Doping only moves the Fermi level in the static crystal's bands, which is crude at 10²¹ per cm³. Phonon drag and polarons are left out, and whether the crystal can be so doped or so heated isn't calculated."], "caution": "Some of these results are doubtful; see the notes after them.", "structure": {"origin_choice": 2, "cell": {"a": 4.388, "c": 10.976}, "sites": [["La", "2c", 0.25, 0.25, 0.2612], ["Ag", "2a", 0.75, 0.25, 0], ["Sb", "2b", 0.75, 0.25, 0.5], ["Sb", "2c", 0.25, 0.25, 0.832]], "relaxed_in": "r²SCAN+rVV10", "starting_structure": "a calculated one from the Materials Project"}, "values": {"net_doping_per_cm3": [1e+18, 1e+19, 1e+20, 1e+21], "seebeck_coefficient_microvolt_per_K": {"300 K": [-18, -18, -15, 1], "600 K": [-28, -28, -25, -4], "900 K": [-29, -29, -27, -10]}, "seebeck_coefficient_with_scattering_by_density_of_states_microvolt_per_K": {"300 K": [-34, -34, -29, -6], "600 K": [-51, -51, -47, -19], "900 K": [-60, -60, -57, -32]}, "seebeck_coefficient_by_axis_microvolt_per_K": {"a": {"300 K": [-19, -19, -15, 0], "600 K": [-29, -29, -26, -5], "900 K": [-31, -31, -29, -11]}, "c": {"300 K": [12, 11, 11, null], "600 K": [null, null, null, null], "900 K": [null, null, null, null]}}, "conductivity_over_relaxation_time_1e18_per_ohm_m_s": {"300 K": [370, 370, 380, 400], "600 K": [350, 350, 360, 400], "900 K": [340, 340, 350, 390]}, "conductivity_over_relaxation_time_by_axis_1e18_per_ohm_m_s": {"a": {"300 K": [540, 540, 560, 600], "600 K": [510, 520, 530, 590], "900 K": [500, 500, 510, 570]}, "c": {"300 K": [20, 20, 20, null], "600 K": [null, null, null, null], "900 K": [null, null, null, null]}}, "undoped_seebeck_coefficient_microvolt_per_K": {"300 K": -18, "600 K": -28, "900 K": -29}, "undoped_seebeck_coefficient_with_scattering_by_density_of_states_microvolt_per_K": {"300 K": -34, "600 K": -51, "900 K": -60}, "undoped_seebeck_coefficient_by_axis_microvolt_per_K": {"a": {"300 K": -19, "600 K": -29, "900 K": -31}, "c": {"300 K": 12, "600 K": null, "900 K": null}}, "undoped_conductivity_over_relaxation_time_1e18_per_ohm_m_s": {"300 K": 370, "600 K": 350, "900 K": 340}, "undoped_conductivity_over_relaxation_time_by_axis_1e18_per_ohm_m_s": {"a": {"300 K": 540, "600 K": 510, "900 K": 500}, "c": {"300 K": 20, "600 K": null, "900 K": null}}, "undoped_carriers_of_each_sign_per_cm3": {"300 K": 8.9e+20, "600 K": 9.2e+20, "900 K": 9.9e+20}, "fermi_level_above_the_conduction_band_bottom_eV": {"300 K": [0.41, 0.41, 0.42, 0.55], "600 K": [0.42, 0.42, 0.43, 0.56], "900 K": [0.43, 0.43, 0.45, 0.57]}, "conductivity_mass_in_electron_masses": {"300 K": [0.077, 0.077, 0.079, 0.11], "600 K": [0.085, 0.085, 0.087, 0.12], "900 K": [0.095, 0.095, 0.097, 0.12]}, "seebeck_mass_in_electron_masses": {"300 K": [0.72, 0.71, 0.61, null], "600 K": [0.66, 0.65, 0.61, 0.19], "900 K": [0.57, 0.57, 0.55, 0.28]}, "highest_power_factor_over_relaxation_time_1e10_W_per_m_K2_s": {"300 K": 12, "600 K": 27, "900 K": 29}, "doping_at_that_power_factor_per_cm3": {"300 K": 1e+17, "600 K": 1e+17, "900 K": 1e+17}, "seebeck_coefficient_at_that_power_factor_microvolt_per_K": {"300 K": -18, "600 K": -28, "900 K": -29}, "overlap_of_these_bands_eV": 0.94}, "ground_state": {"method": "r²SCAN+rVV10", "program": "dft", "energy_above_hull_meV_per_atom": 0, "magnetic_order": "none"}, "notes_on_the_results": {"notes": ["The undoped crystal's own electrons and holes change the coefficient by 10 μV/K or more up to 10²¹ per cm³ at 300 K, up to 10²¹ at 600 K and up to 10²¹ at 900 K, and the second set's often at heavier doping and lower temperature too. Those values, of which some even have their sign reversed, hang on the overlap, and on giving electrons and holes the same relaxation time. r²SCAN can close a real gap.", "The bands have an overlap of 0.94 eV, against an overlap of 0.81 eV without spin–orbit coupling. A narrow gap or an overlap can change much with the method, and these results with it. r²SCAN puts empty f bands too low and filled ones too high, so these results would be unreliable if the narrow f bands of La lay near a band edge, which this calculation doesn't tell.", "Within 0.3 eV of their bottom, the conduction bands have minima at a point near k = (0.46, 0, 0) (4 valleys) and at a point near k = (0.24, 0.15, 0.5) (4 valleys, 0.27 eV higher). Here k is in the reciprocal axes of the conventional cell. Valleys with a barrier of under 15 meV between them count as one. Where two bands cross, the interpolation can make the crossing look like a valley.", "The sums count the calculated bands' states within 1.2 eV of the band edges, with BoltzTraP2's limit on the Fermi function's argument (fd._FD_XMAX) set to 60. For the second set, our script finds the mean squared velocity at each energy in bins of 0.005 meV, on up to eight randomly shifted k-meshes.", "BoltzTraP2 interpolated the bands from 1,609 k-points that symmetry leaves distinct, and misses further points in and around the overlap by about 6 meV. The crystal's lattice planes lie up to 11.0 Å apart, so each k-point near a band edge was put on a line of 16 across the zone, at right angles to those planes. As a check, the sums were repeated with lines of half as many, and with a Fourier series that is smoother from one line to the next, and on a coarser mesh of the interpolated bands, each time with other random shifts. That changes the given tables of Seebeck coefficients and conductivities by 5% or less, with a coefficient's size taken as at least 86 μV/K and at most 500. Any that it changes by over 5%, or doesn't give, is null, as is an axis's coefficient wherever its conductivity is. So is any mass or power factor that rests on one, or itself changes by over 10%, or whose best doping isn't settled.", "If the real crystal has a gap, even HSE06 may leave it too narrow or closed, since the structure was relaxed without one, which can move the bonds that set it.", "The undoped values hang on the overlap, and the coefficient above all on the assumption that electrons and holes have the same relaxation time.", "The values without an axis are for grains of all orientations side by side. It can conduct under 5% as well along c as it does at best, so the coefficient there is of little use, and a few carriers of the other sign can set it.", "The highest power factor is sought among the dopings of 10¹⁷ to 10²¹ per cm³ that give the coefficient the carriers' own sign, and leave the Fermi level within 0.5 eV of the overlap. At 300, 600 and 900 K it is still rising at one of those limits. At 300, 600 and 900 K its coefficient is under 100 μV/K in size, so the carriers' own conduction of heat would leave a poor thermoelectric."]}, "run_times": {"this_property": ["r²SCAN single point, 2 runs (8 atoms): 8 s (64 k-points) and 16 s (384 k-points) on 4 vCPUs (AMD EPYC).", "r²SCAN single point with band energies (8 atoms, 200 k-points, bands at 121 k-points): 12 s on 16 vCPUs (AMD EPYC).", "r²SCAN+SOC single point with band energies, 8 runs (8 atoms, 256 k-points): from 27 s (bands at 30 k-points) to 2.2 min (bands at 243 k-points) on 16 vCPUs, summing to 11 min.", "BoltzTraP2, band interpolation and Boltzmann transport, 4 runs (8 atoms, 10 bands): from 53 s to 1.7 min (both of those: 1,609 irreducible k-points) on 4 vCPUs (AMD EPYC), summing to 4.8 min.", "BoltzTraP2, band interpolation and search for valleys (8 atoms, 10 bands, 643 irreducible k-points): 12 s on 4 vCPUs (AMD EPYC).", "Together these used 3.3 vCPU-hours."]}}